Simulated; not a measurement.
{"formula": "K4Au3I", "space_group": "R-3m", "property": "band gap", "method": {"name": "HSE06, without phonons or spin–orbit coupling, but for the values that name the coupling", "program": "dft", "known_error": "In our tests on 150 semiconductors to which it gave 1 to 4 eV, HSE06 missed the measured gap by 0.3 eV on average, and was up to about 1 eV too narrow in ionic ones."}, "notes": ["The change that spin–orbit coupling makes to the gap is from HSE06 made self-consistent with it.", "Coordinates of k are in the reciprocal axes of the conventional cell."], "structure": {"cell": {"a": 5.634, "c": 28.769}, "sites": [["K", "6c", 0, 0, 0.1188], ["K", "6c", 0, 0, 0.3729], ["Au", "3a", 0, 0, 0], ["Au", "6c", 0, 0, 0.2577], ["I", "3b", 0, 0, 0.5]], "relaxed_in": "r²SCAN", "starting_structure": "a calculated one from the Alexandria database"}, "values": {"band_gap_eV": 1.19, "gap_type": "indirect", "valence_top_at": "zone-boundary point k = (0, 0, 1.5)", "conduction_bottom_at": "zone-boundary point k = (0.5, 0, 0.5)", "least_direct_gap_eV": 2.34, "least_direct_gap_at": "zone-boundary point k = (0.5, 0, 0.5)", "band_gap_with_spin_orbit_eV": 1.15, "least_direct_gap_with_spin_orbit_eV": 2.18}, "ground_state": {"method": "r²SCAN", "program": "dft", "energy_above_hull_meV_per_atom": 52, "band_gap_eV": 1.29, "band_gap_with_spin_orbit_eV": 1.24, "magnetic_order": "none"}, "run_times": {"this_property": ["HSE06 single point with band energies, 2 runs (8 atoms): 14 s (16 k-points, bands at 2 k-points) and 37 s (64 k-points, bands at 3 k-points) on 16 vCPUs (Intel Xeon).", "HSE06+SOC single point with band energies (8 atoms, 16 k-points, bands at 2 k-points): 2.1 min on 16 vCPUs (Intel Xeon).", "Together these used 47 vCPU-minutes."]}}